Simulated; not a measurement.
{"formula": "MgZr6Zn", "space_group": "P4/mmm", "property": "Bader charges", "method": {"name": "r²SCAN, with Bader's analysis of the density", "program": "our DFT code", "known_error": "In our tests on over 100 crystals, our DFT code's and VASP's mean charges of an element differed by 0.01 e in the median, and by about 0.3 e at most, in perchlorates, where our DFT code's match a calculation with all the electrons."}, "notes": ["Sites are numbered by element in the order of the structure's list, and are given only where an element's atoms differ by 0.05 e or more.", "A Bader charge is not an oxidation state: in a salt it's usually smaller, and in an alloy it also counts how the atoms share the space.", "Our own script averages the atoms' charges, and gives any maximum of the density on a bond between two like atoms of a non-metal or metalloid to those atoms.", "Electrons between the atoms, as in an electride, count as an atom's unless the density has a maximum there."], "structure": {"cell": {"a": 4.412, "c": 8.827}, "sites": [["Mg", "1a", 0, 0, 0], ["Zr", "1c", 0.5, 0.5, 0], ["Zr", "1d", 0.5, 0.5, 0.5], ["Zr", "4i", 0, 0.5, 0.2579], ["Zn", "1b", 0, 0, 0.5]], "relaxed_in": "r²SCAN", "starting_structure": "a calculated one from the Alexandria database"}, "values": {"mean_charges_e": {"Mg": 1.42, "Zr": -0.01, "Zn": -1.35}, "charges_of_unlike_sites_e": {"Zr1": -0.43, "Zr2": 0.34, "Zr3": 0.01}, "mean_basin_volumes_Å3": {"Mg": 6.6, "Zr": 23.7, "Zn": 23.0}}, "ground_state": {"method": "r²SCAN", "program": "our DFT code", "energy_above_hull_meV_per_atom": 53, "magnetic_order": "none"}, "run_times": {"this_property": ["Our DFT code, r²SCAN single point with Bader charges (8 atoms, 512 k-points): 21 s on 4 vCPUs (AMD EPYC)."]}}